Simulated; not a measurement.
{"formula": "Zn2GaAl", "space_group": "Pmma", "property": "relaxed structure and formation energy", "method": {"name": "r²SCAN", "program": "dft", "known_error": "On alloys and other crystals with few anions or none in our tests, it missed measured formation enthalpies by 0.05 eV per atom and volumes by 1.5% on average. Its competing phases and elements may have used any of our builds. Put on one zero, their energies agreed within 0.13 meV per atom in nine of ten, but about one magnetic run in fifty ended in another state."}, "notes": ["A learned potential took the relaxation's first steps, and DFT finished it. No distortion of lower symmetry was looked for, except any that an order of spins or orbitals brings, so the crystal may be unstable against one.", "The hull is built from a list of measured and predicted phases of these elements, in the same method. Most of those were relaxed by a learned potential and then loosely by DFT, which in a few left the potential's cell as it was.", "The states at the Fermi level are averaged over about 0.1 eV.", "A label such as Zn1 counts that element's sites, in the structure's order.", "The formation energy is relative to hcp Zn, α-Ga and fcc Al.", "Our list of phases has no other structure of this formula, so none was compared."], "structure": {"cell": {"a": 3.974, "b": 3.954, "c": 7.845}, "sites": [["Zn", "2e", 0.25, 0, 0.1174], ["Zn", "2f", 0.25, 0.5, 0.8857], ["Ga", "2e", 0.25, 0, 0.6394], ["Al", "2f", 0.25, 0.5, 0.3675]], "relaxed_in": "r²SCAN", "before_relaxation": {"source": "a calculated one from the Alexandria database", "space_group": "Pmma", "cell": {"a": 4.107, "b": 4.103, "c": 7.75}, "sites": [["Zn", "2e", 0.25, 0, 0.1197], ["Zn", "2f", 0.25, 0.5, 0.8829], ["Ga", "2e", 0.25, 0, 0.6312], ["Al", "2f", 0.25, 0.5, 0.3712]]}}, "values": {"formation_energy_eV_per_atom": 0.063, "energy_above_hull_meV_per_atom": 63, "cohesive_energy_eV_per_atom": 2.28, "band_gap_eV": 0.0, "states_at_fermi_level_per_eV_per_atom": 0.28, "unenhanced_sommerfeld_coefficient_mJ_per_K2_per_mol_of_atoms": 0.66, "density_g_per_cm3": 6.13, "volume_Å3_per_atom": 15.41, "magnetic_order": "none", "dimensions_of_bonding": 3, "is_polar": false, "nearest_neighbours_Å": {"Zn–Zn": 2.68, "Zn–Ga": 2.75, "Zn–Al": 2.78}, "neighbours": {"Zn1": "8 Zn (2 at 2.69, 2 at 2.71 and 4 at 2.80 Å), 2 Ga at 2.75 Å and 2 Al at 2.78 Å [cuboctahedron]", "Zn2": "8 Zn (2 at 2.68, 2 at 2.69 and 4 at 2.80 Å), 2 Ga at 2.76 Å and 2 Al at 2.81 Å [cuboctahedron]", "Ga": "4 Zn (2 at 2.75 and 2 at 2.76 Å), 6 Al (4 at 2.80 and 2 at 2.91 Å) and 2 Ga at 2.95 Å [cuboctahedron]", "Al": "4 Zn (2 at 2.78 and 2 at 2.81 Å), 6 Ga (4 at 2.80 and 2 at 2.91 Å) and 2 Al at 2.88 Å [cuboctahedron]"}, "lowest_mixture_of_other_formulas": [{"formula": "Zn", "share_of_atoms": 0.5}, {"formula": "Al", "share_of_atoms": 0.25}, {"formula": "Ga", "share_of_atoms": 0.25}], "energy_above_that_mixture_meV_per_atom": 63}, "notes_on_the_results": {"notes": ["No lower state came from starting with parallel spins."]}, "run_times": {"relaxation_and_ground_state": ["The learned potential PET-MAD, first guess at the structure, which DFT may not use (8 atoms): 16 s on 4 vCPUs (AMD EPYC).", "r²SCAN single point, 5 runs (8 atoms): from 8 s (294 k-points, light settings) to 15 s (700 k-points) on 4 vCPUs (Intel Xeon), summing to 62 s.", "r²SCAN relaxation, 2 runs (8 atoms, 6 steps): 8 s (294 k-points) and 14 s (700 k-points) on 16 vCPUs (Intel Xeon).", "r²SCAN single point with band energies (8 atoms, 392 k-points, bands at 296 k-points): 13 s on 16 vCPUs (Intel Xeon).", "Together these used 15 vCPU-minutes."]}}